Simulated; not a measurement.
{"formula": "TiNiSb", "space_group": "F-43m", "property": "phonon-limited electrical resistivity", "method": {"name": "An attempt at harmonic phonons and their coupling to each spin's electrons by linear response in PBEsol, without spin–orbit coupling", "program": "dft", "known_error": "It leaves out magnons and disorder of the spins, and in our tests it gave 0.24 to 0.79 times the measured resistivities of seven magnets that are ordered at 300 K, and Fe's current a polarisation of 21%, against 77% measured in a film (arXiv:2412.20531)."}, "notes": ["It's in PBEsol since we don't run r²SCAN's linear response on magnets."], "caution": "The crystal's structure or ground state is in some doubt; see the notes after the results.", "structure": {"cell": {"a": 5.917}, "sites": [["Ti", "4a", 0, 0, 0], ["Ni", "4c", 0.25, 0.25, 0.25], ["Sb", "4b", 0.5, 0.5, 0.5]], "relaxed_in": "r²SCAN", "starting_structure": "a measured one from the Crystallography Open Database"}, "values": {"resistivity_300K_microohm_cm": null}, "ground_state": {"method": "r²SCAN", "program": "dft", "energy_above_hull_meV_per_atom": 52, "magnetic_order": "antiferromagnetic"}, "notes_on_the_results": {"notes": ["No value is given. PBEsol loses its moments, so the response would be of another state than the ground state's. Either state may be the real one.", "The remaining notes are on the crystal's structure and ground state.", "Learned potentials relaxed some other structures of this formula and put them higher, and DFT didn't calculate them, so one may still be lower.", "DFT often gives a metal weak moments that the real one lacks, so this one's may not be real."]}, "run_times": {"this_property": ["PBEsol single point, 3 runs (6 atoms): from 7 s (108 k-points, spin-polarised) to 11 s (864 k-points, spin-polarised) on 4 vCPUs (AMD EPYC), summing to 26 s.", "PBEsol relaxation (6 atoms, 392 k-points, 5 steps): 11 s on 4 vCPUs (AMD EPYC).", "Together these used 2.5 vCPU-minutes."]}}